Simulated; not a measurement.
{"formula": "Gd2Si2O7", "space_group": "P4_12_12", "property": "lattice thermal conductivity", "of": {"temperature_K": 600}, "method": {"name": "the phonons' Boltzmann equation with three-phonon, four-phonon and isotope scattering but none by spins, and wave-like tunnelling between branches, on forces from r²SCAN", "program": "The DFT code, phono3py 4.13 and FourPhonon 1.3, with our own scripts for the force constants", "known_error": "In our test of r²SCAN near 300 K on 44 crystals that are bonded in three dimensions, it lay typically 13% above single crystals' measured values and 50% above polycrystals', and one in ten was off by a factor of 2. None of those was a metal or a magnet, or held hydrogen."}, "notes": ["The crystal is taken as perfectly ordered, and any mixing of its elements on one kind of site, as in a solid solution, would usually lower the conductivity, and greatly if their masses differ widely.", "The conductivity is a mean over directions, for the perfect lattice as it is at 0 K, whether or not that survives to this temperature.", "The force constants were fitted to the forces in 36 randomly displaced supercells, with Born charges found by perturbation theory with PBEsol, on the crystal as relaxed in that.", "The forces are those of the antiferromagnetic state that was calculated, at 0 K. Heat that the spins carry is left out, and so is their scattering of phonons. That scattering would lower the lattice's part, above all where the spins are disordered. In our test at 300 K, MnF₂, MnO and MnTe, and NiO and Fe₂O₃ with a U, came out at 0.7 to 1.4 times their measured conductivities, but Cr₂O₃ at 3.4 times.", "The strongest bonds set the cubic forces' share, which says little of a loosely held atom.", "The carriers' medians are weighted by the heat that each mode carries, and that of the free path needn't be the product of the other two. These medians follow whichever modes still carry the heat, so more scattering can raise them.", "Branches are counted from the lowest at each wavevector.", "The phonons' mesh has 75 wavevectors, and a listed mode's share of the heat is that of all its equivalent wavevectors together. The modes nearest Γ also stand for the longer waves that the mesh misses, so their shares, and those of the lowest frequencies, depend on the mesh.", "Tunnelling between branches is in the conductivity, and is left out of the shares of the heat and of the medians.", "The heat capacity and the diffusivity too are the vibrations' alone.", "Wavevectors q are in the reciprocal axes of the conventional cell.", "The remaining notes are on the crystal's structure and ground state.", "The gap in r²SCAN is typically 20 to 30% too narrow, by our tests.", "r²SCAN can choose the wrong magnetic order, or give one to a crystal that really has none."], "caution": "Some of these results are doubtful; see the notes after them.", "values": {"conductivity_W_per_m_K": 2.5, "conductivity_by_axis_W_per_m_K": {"a": 2.4, "b": 2.4, "c": 2.6}, "isotopically_pure_conductivity_W_per_m_K": 2.5, "conductivity_in_100_nm_grains_W_per_m_K": 2.0, "conductivity_by_axis_within_one_100_nm_grain_W_per_m_K": {"a": 1.9, "b": 1.9, "c": 2.2}, "frequency_below_which_heat_is_carried_in_100_nm_grains_cm-1": {"50%": 63, "90%": 147}, "percent_of_heat_by_the_lowest_three_branches_in_100_nm_grains": 58, "lattice_thermal_diffusivity_mm2_per_s": 0.85, "isochoric_heat_capacity_MJ_per_m3_K": 2.92, "heat_carriers": {"median_free_path_nm": 19, "median_speed_km_per_s": 2.6, "median_lifetime_ps": 5.9, "percent_of_heat_capacity_that_carries_half_the_heat": 0.57}, "frequency_below_which_heat_is_carried_cm-1": {"50%": 62, "90%": 137}, "percent_of_heat_by_frequency_cm-1": {"0 to 50": 35, "50 to 75": 35, "75 to 100": 14, "100 to 125": 3, "125 to 150": 5, "150 to 175": 1, "175 to 200": 0, "200 to 225": 0, "225 to 250": 0, "over 250": 5}, "percent_of_heat_by_branch": {"1": 25, "2": 26, "3": 14, "4": 4, "5": 9, "6": 1, "7 to 132": 21}, "modes_that_carry_the_most_heat": [{"branch": 2, "at": "q = (1/5, 0, 0)", "equivalent_wavevectors": 4, "frequency_cm-1": 31, "speed_km_per_s": 3.0, "lifetime_ps": 33, "percent_of_heat": 11.8}, {"branch": 1, "at": "q = (1/5, 0, 1/3)", "equivalent_wavevectors": 8, "frequency_cm-1": 38, "speed_km_per_s": 2.7, "lifetime_ps": 15, "percent_of_heat": 7.1}, {"branch": 3, "at": "q = (1/5, 0, 0)", "equivalent_wavevectors": 4, "frequency_cm-1": 63, "speed_km_per_s": 4.3, "lifetime_ps": 6.7, "percent_of_heat": 5.0}, {"branch": 1, "at": "q = (1/5, 0, 0)", "equivalent_wavevectors": 4, "frequency_cm-1": 26, "speed_km_per_s": 2.5, "lifetime_ps": 19, "percent_of_heat": 5.0}, {"branch": 3, "at": "q = (1/5, 0, 1/3)", "equivalent_wavevectors": 8, "frequency_cm-1": 55, "speed_km_per_s": 3.3, "lifetime_ps": 6.2, "percent_of_heat": 4.5}, {"branch": 2, "at": "q = (1/5, 1/5, 1/3)", "equivalent_wavevectors": 8, "frequency_cm-1": 62, "speed_km_per_s": 3.8, "lifetime_ps": 5.3, "percent_of_heat": 4.4}, {"branch": 5, "at": "q = (1/5, 0, 1/3)", "equivalent_wavevectors": 8, "frequency_cm-1": 75, "speed_km_per_s": 3.8, "lifetime_ps": 3.6, "percent_of_heat": 3.4}, {"branch": 5, "at": "q = (0, 0, 1/3)", "equivalent_wavevectors": 2, "frequency_cm-1": 62, "speed_km_per_s": 5.9, "lifetime_ps": 5.2, "percent_of_heat": 3.4}], "heat_capacity_weighted_anharmonic_linewidth_percent_of_frequency": 3.1, "cubic_forces_at_classical_thermal_displacements_percent_of_harmonic": 19, "four_phonon_percent_of_heat_carrying_phonons_scattering": 8, "tunnelling_percent_of_conductivity": 23}, "structure": {"cell": {"a": 6.729, "c": 12.237}, "sites": [["Gd", "8b", 0.1208, 0.3471, 0.1169], ["Si", "8b", 0.0966, 0.1561, 0.6252], ["O", "4a", 0.8152, 0.8152, 0], ["O", "8b", 0.0211, 0.0661, 0.8784], ["O", "8b", 0.0497, 0.6653, 0.1731], ["O", "8b", 0.1385, 0.2957, 0.3007]], "relaxed_in": "r²SCAN", "starting_structure": "a calculated one from the Open Quantum Materials Database"}, "ground_state": {"method": "r²SCAN", "program": "dft", "energy_above_hull_meV_per_atom": 12, "magnetic_order": "antiferromagnetic", "kind_of_order_is_decided_in_this_method": false}, "notes_on_the_results": {"notes": ["The conductivity would be 7% higher without four-phonon scattering, and unchanged in the relaxation-time approximation.", "Our own correction for the longest sound waves, which phono3py's mesh samples poorly, gives 17% of the conductivity.", "The grains' walls are taken to scatter every phonon. The conductivity in grains includes 0.57 W/(m K) of tunnelling, which was calculated again with the walls' scattering added to the modes' widths. The values by axis within one grain include tunnelling.", "Tunnelling isn't calculated again for the mean values without four-phonon scattering and with one isotope of each element, but is held at 0.56 W/(m K).", "By the fitted force constants, the lowest optical mode at Γ is 54 cm⁻¹, moving the atoms mostly perpendicular to c, with 75% of its kinetic energy on Gd and 18% on O; and the lowest mode of the waves that double the cell, at Z, is 33 cm⁻¹, moving the atoms mostly perpendicular to c, with 68% of its kinetic energy on Gd, 22% on O and 10% on Si. Under 40 cm⁻¹ the fit can be off by tens of cm⁻¹, and can hide a weak instability. A mode can be low because its atoms are heavy, so these shares needn't show which atom is held most loosely.", "A separate calculation of its harmonic spectrum, by frozen waves, found no imaginary mode at its own wavevectors.", "The remaining notes are on the crystal's structure and ground state.", "The crystal lies 12 meV per atom above another structure of this formula, a measured one (COD 8103805) in space group P-1.", "The magnetic order is undecided, since the lowest states are too close to rank with confidence."]}, "run_times": {"this_property": ["Drawing of randomly displaced supercells: 3 s on 4 vCPUs (AMD EPYC).", "r²SCAN single point, 40 runs (spin-polarised): from 19 s (132 atoms, 2 k-points) to 3.9 min (220 atoms, 6 k-points) on 16 vCPUs, summing to 47 min.", "PBEsol single point (44 atoms, 16 k-points, spin-polarised): 33 s on 4 vCPUs (AMD EPYC).", "PBEsol single point (44 atoms, 64 k-points, spin-polarised): 32 s on 16 vCPUs (AMD EPYC).", "PBEsol relaxation (44 atoms, 16 k-points, spin-polarised, 7 steps): 29 s on 16 vCPUs (AMD EPYC).", "PBEsol single point with band energies, 2 runs (44 atoms, 64 k-points, spin-polarised): 64 s (bands at 27 k-points) and 67 s (bands at 41 k-points) on 16 vCPUs (AMD EPYC).", "PBEsol DFPT permittivity and Born charges with their ground state (44 atoms, 16 k-points, further k-points of its own for the field's response, spin-polarised): 50 s on 16 vCPUs (AMD EPYC).", "phono3py and FourPhonon, phonon Boltzmann transport with three-phonon scattering and randomly sampled four-phonon processes, after a fit of force constants to given forces (44 atoms, 75 three-phonon q-points): 5.0 min on 16 vCPUs (AMD EPYC).", "Together these used 15 vCPU-hours."]}}